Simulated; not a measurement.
{"material": "amorphous Lu₀.₈Si₀.₂O₁.₆ on 4H-SiC", "family": "amorphous insulators on GaN and silicon carbide", "design": {"channel": "4H-SiC", "host": "Lu", "guest": "Si", "share": 0.2, "nitrogen": 0}, "what": "one cell of amorphous Lu₀.₈Si₀.₂O₁.₆", "formula": "Lu32O64Si8", "method": "Quenched from the melt with the learned potential PET-MAD, which also gave the vibrations, and relaxed with its cell in r²SCAN (our DFT code). The gap with vibrations is from one snapshot, so its difference from the gap at rest is noisy. A gap is at Γ. It passes over one filled level for every 20 anions, and up to as many empty ones that are spread over fewer than ten atoms. The optical permittivity is from r²SCAN in VASP.", "check_against_measurements": {"summary": "Barriers for holes were compared with 18 photoemission values from three groups, mostly of simple oxides on GaN. A change of insulator within one group's values was 0.63 eV off, against 1.03 eV for predicting no change, but among the metal oxides alone it was hardly better than predicting no change. Barriers for electrons failed the same check (1.6 eV off, no better than no change), and oxynitrides, the interface's own dipole and the other properties are unchecked.", "properties": {"barrier for holes": {"bar": "missed, with an error in a change of 0.63 eV, where 0.5 was allowed and predicting no change gives 1.03", "least_change_taken_as_resolved": "0.65 eV"}}, "failed": {"barrier for electrons": "an error in a change of 1.63 eV, against a bar of 0.50 and 1.60 for predicting no change"}}, "known_limit": "Against 12 measured cases on GaN and SiC, ten of this method's conduction edges were within about 0.8 eV, as often high as low. MgO's was about 3 eV too low, and that of an oxide of Al and Ti 1.5 eV too high. So a change in the barrier for electrons between insulators was no better than predicting none.", "caveats": ["By our own rule, a cell is partly crystallised if its cations' strongest Bragg peak is over half a perfect crystal's. Glassy ones have 0.15 to 0.4 of it, and some lie between.", "The hybrid's gaps of these glasses can miss those of real films by about 2 eV either way. Silica's is 9.9 eV against a measured 8.9 (Afanas'ev and Stesmans, 2000), and MgO's barriers on GaN are 2.3 eV for holes and 0.1 for electrons, against a measured 1.2 and 2.8 (Supardan and colleagues, 2019)."], "quench_ps": 14.1, "partly_crystallised": false, "density_g_cm3": 7.742, "optical_permittivity_zz": 3.292, "gap_ev": {"r2scan": 3.88, "hse06": 5.073, "dielectric_dependent_pbe0": 6.315, "dielectric_dependent_pbe0_with_vibrations": 5.98}, "cations": {"Lu": {"anions_around": 6.25, "median_bond_angstrom": 2.256}, "Si": {"anions_around": 4.0, "median_bond_angstrom": 1.632}}, "largest_force_left_ev_angstrom": 0.033, "structure_from_learned_potential": {"lattice_angstrom": [[11.368, 0.0, 0.0], [0.0, 11.368, 0.0], [0.0, 0.0, 11.368]], "sites_fractional": [["Lu", 0.602, 0.6731, 0.1433], ["Lu", 0.1961, 0.2174, 0.2017], ["O", 0.7374, 0.6071, 0.2743], ["Si", 0.7624, 0.1664, 0.7275], ["O", 0.7886, 0.188, 0.8652], ["O", 0.6389, 0.175, 0.4714], ["O", 0.0166, 0.6268, 0.2958], ["Lu", 0.5684, 0.4059, 0.6232], ["O", 0.5434, 0.7656, 0.9849], ["Si", 0.4134, 0.7514, 0.3503], ["Lu", 0.6823, 0.6358, 0.4687], ["O", 0.3322, 0.9606, 0.0147], ["Si", 0.6165, 0.9323, 0.7504], ["Lu", 0.6788, 0.4267, 0.2702], ["Lu", 0.4201, 0.1187, 0.944], ["Lu", 0.9263, 0.255, 0.2411], ["O", 0.3588, 0.545, 0.5862], ["O", 0.0261, 0.1017, 0.167], ["O", 0.9807, 0.1645, 0.4327], ["O", 0.2275, 0.7401, 0.9486], ["O", 0.8046, 0.1151, 0.2977], ["Lu", 0.1277, 0.7979, 0.6668], ["Lu", 0.6722, 0.914, 0.0003], ["O", 0.3873, 0.4529, 0.9461], ["Lu", 0.9721, 0.5076, 0.422], ["O", 0.2365, 0.8904, 0.235], ["O", 0.4127, 0.863, 0.4398], ["Lu", 0.5937, 0.9907, 0.4847], ["Si", 0.1365, 0.0692, 0.8202], ["O", 0.6828, 0.557, 0.0076], ["O", 0.3051, 0.8234, 0.703], ["O", 0.0834, 0.3353, 0.3033], ["O", 0.3075, 0.1071, 0.3084], ["O", 0.2749, 0.1012, 0.8101], ["Lu", 0.6631, 0.1418, 0.18], ["O", 0.7292, 0.8326, 0.4728], ["Lu", 0.4406, 0.719, 0.6185], ["Lu", 0.8908, 0.6727, 0.1676], ["O", 0.752, 0.8096, 0.1338], ["O", 0.5567, 0.8681, 0.6409], ["O", 0.6099, 0.4544, 0.4464], ["O", 0.9571, 0.5397, 0.0634], ["Lu", 0.4097, 0.9715, 0.1938], ["Lu", 0.032, 0.3606, 0.7497], ["O", 0.8053, 0.0406, 0.0625], ["O", 0.5456, 0.0406, 0.3079], ["O", 0.163, 0.4921, 0.4767], ["Lu", 0.1156, 0.2888, 0.478], ["O", 0.9334, 0.8505, 0.6094], ["O", 0.1464, 0.8683, 0.4965], ["O", 0.9393, 0.8698, 0.3831], ["O", 0.9723, 0.3704, 0.5731], ["O", 0.4253, 0.082, 0.5396], ["Lu", 0.2616, 0.5782, 0.8698], ["O", 0.8753, 0.6575, 0.4958], ["Lu", 0.3959, 0.4944, 0.3914], ["Lu", 0.466, 0.2087, 0.3862], ["O", 0.3231, 0.2202, 0.0682], ["O", 0.6119, 0.6057, 0.6448], ["O", 0.716, 0.2893, 0.667], ["Lu", 0.6147, 0.6456, 0.8456], ["O", 0.2953, 0.6714, 0.3463], ["O", 0.4316, 0.6584, 0.8056], ["Lu", 0.3354, 0.2037, 0.6514], ["O", 0.4171, 0.3297, 0.5263], ["O", 0.5918, 0.4479, 0.8203], ["O", 0.1839, 0.1302, 0.5545], ["O", 0.5562, 0.2835, 0.2371], ["O", 0.0886, 0.0156, 0.9451], ["Lu", 0.4267, 0.3703, 0.1305], ["Lu", 0.9467, 0.1422, 0.9821], ["Lu", 0.162, 0.882, 0.0598], ["Si", 0.4863, 0.3737, 0.8814], ["O", 0.5179, 0.9758, 0.8449], ["O", 0.5045, 0.5208, 0.2188], ["O", 0.2085, 0.3701, 0.6626], ["O", 0.0959, 0.9745, 0.7228], ["O", 0.4721, 0.7914, 0.2274], ["O", 0.5017, 0.6665, 0.4266], ["O", 0.8745, 0.1307, 0.6449], ["O", 0.3286, 0.3495, 0.2882], ["O", 0.0118, 0.8226, 0.1553], ["Lu", 0.1197, 0.7765, 0.3263], ["Lu", 0.732, 0.3799, 0.958], ["Lu", 0.0077, 0.0241, 0.5571], ["Si", 0.0044, 0.4325, 0.9895], ["O", 0.119, 0.4559, 0.9061], ["O", 0.5492, 0.2959, 0.9854], ["O", 0.0568, 0.1896, 0.8142], ["O", 0.1612, 0.5968, 0.6957], ["O", 0.6734, 0.054, 0.6987], ["O", 0.8401, 0.3814, 0.3625], ["Lu", 0.3863, 0.8318, 0.8822], ["Lu", 0.2813, 0.9955, 0.4561], ["O", 0.7703, 0.3083, 0.1279], ["O", 0.7022, 0.8428, 0.8218], ["Lu", 0.8934, 0.9659, 0.217], ["Si", 0.8692, 0.8038, 0.4918], ["Lu", 0.8113, 0.2402, 0.4916], ["Si", 0.2239, 0.5034, 0.6043], ["O", 0.9053, 0.4039, 0.8842], ["O", 0.4458, 0.2791, 0.7843], ["O", 0.0182, 0.3072, 0.0608], ["O", 0.5476, 0.0402, 0.0705]]}, "structure_after_r2scan": {"lattice_angstrom": [[11.226, -0.119, -0.277], [-0.119, 11.225, 0.192], [-0.277, 0.192, 11.666]], "sites_fractional": [["Lu", 0.594, 0.6767, 0.1434], ["Lu", 0.1861, 0.2062, 0.2039], ["O", 0.7366, 0.6093, 0.2798], ["Si", 0.7366, 0.1929, 0.7534], ["O", 0.7302, 0.2099, 0.887], ["O", 0.6591, 0.1792, 0.4519], ["O", 0.0156, 0.6085, 0.2787], ["Lu", 0.5497, 0.4379, 0.6272], ["O", 0.5362, 0.7634, 0.978], ["Si", 0.4182, 0.7502, 0.3445], ["Lu", 0.6896, 0.6485, 0.474], ["O", 0.3405, 0.9487, 0.0031], ["Si", 0.6283, 0.9375, 0.7442], ["Lu", 0.6785, 0.427, 0.2904], ["Lu", 0.4323, 0.1189, 0.9489], ["Lu", 0.9072, 0.2177, 0.2862], ["O", 0.3653, 0.5453, 0.5856], ["O", 0.0101, 0.1078, 0.1676], ["O", 0.9403, 0.1741, 0.4785], ["O", 0.225, 0.7412, 0.915], ["O", 0.7921, 0.0624, 0.274], ["Lu", 0.1266, 0.7962, 0.6472], ["Lu", 0.673, 0.9162, 0.9901], ["O", 0.3843, 0.4559, 0.947], ["Lu", 0.9672, 0.5221, 0.4259], ["O", 0.2284, 0.8834, 0.2052], ["O", 0.4142, 0.8566, 0.436], ["Lu", 0.6074, 0.9975, 0.4696], ["Si", 0.153, 0.0571, 0.8279], ["O", 0.6929, 0.5661, 0.0186], ["O", 0.3074, 0.8482, 0.6709], ["O", 0.0805, 0.2927, 0.3192], ["O", 0.289, 0.0919, 0.3286], ["O", 0.2928, 0.0803, 0.8081], ["Lu", 0.645, 0.1419, 0.1942], ["O", 0.7381, 0.8459, 0.4576], ["Lu", 0.4436, 0.7323, 0.6063], ["Lu", 0.8813, 0.6499, 0.1493], ["O", 0.7502, 0.8043, 0.1257], ["O", 0.5683, 0.8841, 0.6296], ["O", 0.6615, 0.4531, 0.4794], ["O", 0.9377, 0.506, 0.0502], ["Lu", 0.391, 0.982, 0.1867], ["Lu", 0.0253, 0.3524, 0.7508], ["O", 0.8362, 0.0146, 0.0143], ["O", 0.5261, 0.0471, 0.3083], ["O", 0.1705, 0.4867, 0.4694], ["Lu", 0.103, 0.2848, 0.4909], ["O", 0.9466, 0.8902, 0.5762], ["O", 0.1587, 0.8269, 0.4766], ["O", 0.9455, 0.8514, 0.3477], ["O", 0.972, 0.398, 0.5802], ["O", 0.4316, 0.0876, 0.5432], ["Lu", 0.2645, 0.5795, 0.8524], ["O", 0.889, 0.6765, 0.4982], ["Lu", 0.3621, 0.495, 0.3813], ["Lu", 0.4459, 0.2075, 0.3855], ["O", 0.3479, 0.1812, 0.0982], ["O", 0.6125, 0.6251, 0.6432], ["O", 0.6623, 0.2893, 0.6731], ["Lu", 0.6132, 0.6534, 0.852], ["O", 0.2953, 0.671, 0.3277], ["O", 0.4283, 0.6719, 0.7897], ["Lu", 0.3431, 0.2015, 0.6541], ["O", 0.4123, 0.3362, 0.5184], ["O", 0.5866, 0.4583, 0.8246], ["O", 0.1752, 0.1241, 0.5707], ["O", 0.5489, 0.2896, 0.2505], ["O", 0.1104, 0.0328, 0.9583], ["Lu", 0.4208, 0.3692, 0.1327], ["Lu", 0.9625, 0.1487, 0.9896], ["Lu", 0.1622, 0.8631, 0.0363], ["Si", 0.4874, 0.379, 0.8902], ["O", 0.5326, 0.9842, 0.8344], ["O", 0.497, 0.5208, 0.223], ["O", 0.2101, 0.37, 0.6651], ["O", 0.0951, 0.9512, 0.7504], ["O", 0.476, 0.7991, 0.2282], ["O", 0.5017, 0.6558, 0.4228], ["O", 0.8698, 0.2108, 0.7001], ["O", 0.3167, 0.3454, 0.2803], ["O", 0.009, 0.7974, 0.1246], ["Lu", 0.1191, 0.7676, 0.3042], ["Lu", 0.7463, 0.3819, 0.9892], ["Lu", 0.9824, 0.0679, 0.6286], ["Si", 0.0235, 0.4178, 0.9903], ["O", 0.1032, 0.4747, 0.8871], ["O", 0.5504, 0.3091, 0.0021], ["O", 0.076, 0.1744, 0.7887], ["O", 0.1671, 0.6013, 0.6778], ["O", 0.7099, 0.0544, 0.708], ["O", 0.8502, 0.3821, 0.3682], ["Lu", 0.384, 0.8456, 0.86], ["Lu", 0.2785, 0.981, 0.4823], ["O", 0.772, 0.3009, 0.1549], ["O", 0.7019, 0.8352, 0.8186], ["Lu", 0.8901, 0.9409, 0.1833], ["Si", 0.8823, 0.8236, 0.4671], ["Lu", 0.7883, 0.2926, 0.5274], ["Si", 0.2273, 0.5019, 0.6], ["O", 0.9226, 0.3389, 0.9112], ["O", 0.4342, 0.2789, 0.8042], ["O", 0.0933, 0.3137, 0.0615], ["O", 0.559, 0.0352, 0.0704]]}, "run_times": ["r²SCAN and HSE06 on the channel's crystal in our DFT code (8 atoms): 8 s on 16 vCPUs (Intel Xeon).", "melt, quench and vibrations of the glass with PET-MAD, 6 runs (104 atoms): 1,004 to 2,505 s each on 4 vCPUs (AMD EPYC, Intel Xeon).", "r²SCAN relaxation of the glass in our DFT code, 6 runs (104 atoms): 158 to 762 s each on 16 vCPUs (AMD EPYC, Intel Xeon).", "levels of the glass in our DFT code, once with HSE06 and twice with dielectric-dependent PBE0, 6 runs (104 atoms): 435 to 1,070 s each on 16 vCPUs (AMD EPYC, Intel Xeon).", "melt and quench of the insulator on the channel with PET-MAD, 10 runs (271 atoms): 732 to 2,249 s each on 16 vCPUs (AMD EPYC, Intel Xeon).", "r²SCAN relaxation of the stack in our DFT code, 10 runs (367 atoms): 193 to 466 s each on 16 vCPUs (AMD EPYC, Intel Xeon)."]}